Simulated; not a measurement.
{"formula": "YTiAu4", "space_group": "P4/mmm", "property": "Bader charges", "method": {"name": "r²SCAN, with Bader's analysis of the density", "program": "our DFT code", "known_error": "In our tests on over 100 crystals, our DFT code's and VASP's mean charges of an element differed by 0.01 e in the median, and by about 0.3 e at most, in perchlorates, where our DFT code's match a calculation with all the electrons."}, "notes": ["Sites are numbered by element in the order of the structure's list, and are given only where an element's atoms differ by 0.05 e or more.", "A Bader charge is not an oxidation state: in a salt it's usually smaller, and in an alloy it also counts how the atoms share the space.", "Our own script averages the atoms' charges, and gives any maximum of the density on a bond between two like atoms of a non-metal or metalloid to those atoms.", "Electrons between the atoms, as in an electride, count as an atom's unless the density has a maximum there.", "The values leave out spin–orbit coupling.", "The remaining notes are on the crystal's structure and ground state.", "r²SCAN can give a metal moments that are too large, or that the real one lacks, and can choose the wrong order."], "values": {"mean_charges_e": {"Y": 1.78, "Ti": 1.55, "Au": -0.83}, "charges_of_unlike_sites_e": {"Au1": -0.76, "Au2": -0.91}, "mean_basin_volumes_Å3": {"Y": 13.8, "Ti": 10.7, "Au": 22.1}}, "structure": {"cell": {"a": 3.569, "c": 8.866}, "sites": [["Y", "1a", 0, 0, 0], ["Ti", "1d", 0.5, 0.5, 0.5], ["Au", "2g", 0, 0, 0.3443], ["Au", "2h", 0.5, 0.5, 0.1803]], "relaxed_in": "r²SCAN", "starting_structure": "a calculated one from the Alexandria database"}, "ground_state": {"method": "r²SCAN", "program": "our DFT code", "energy_above_hull_meV_per_atom": 46, "magnetic_order": "antiferromagnetic"}, "run_times": {"this_property": ["Our DFT code, r²SCAN single point with Bader charges (12 atoms, 392 k-points, spin-polarised): 42 s on 16 vCPUs (AMD EPYC)."]}}